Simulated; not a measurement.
{"formula": "ZnTeF6", "space_group": "R-3", "property": "orbital make-up of the electronic states", "method": {"name": "r²SCAN, with Löwdin's projections of the states", "program": "our DFT code", "known_error": "In our tests on 61 crystals, our DFT code and VASP agreed within 0.05 eV on a centre and 1 point on a share nine times in ten, but another choice of orbitals often changes a share by 10 to 60% of itself, and typically moves a centre by 0.1 eV, or by 0.3 for an early metal's d and 0.7 for a metal's p."}, "notes": ["Our DFT code projects the states on free atoms' orbitals, made orthogonal by Löwdin's method, and our own script averages over energy, so counts and shares are approximate.", "A shell's centre is the mean energy of the middle 80% of its filled states, over all its element's atoms, and its marks are the means around their 10% and 90% points. Its count includes its share of the bonds, so a formally empty shell has one too.", "What a shell has below the lowest energy that is counted, as in the 2s bands of N, O and F, is left out, so its count can be short.", "In our tests against measurement (in arXiv:1505.05245 and arXiv:2007.11150), r²SCAN put the d states of Zn and Cd 1.6 to 3.2 eV too high.", "Energies are from the valence-band top, and states are counted down to −12 eV, or −17 for Zn 3d and Te 5s. A shell may have gaps between its marks, so its centre is a mean and needn't be a level. Weight in a distant band can pull a mark far out, and the centre too.", "The shares of the highest filled and the lowest empty state are means over any states that are degenerate with them. Those within 0.3 eV can differ, since a flatter band nearby can outweigh that state.", "The rest of the states lies in shells that aren't named, such as most elements' outer s, or in no orbital, as between the atoms. Most metals' empty p shells aren't projected on, so their neighbours' counts and shares take in part of that weight.", "These states are calculated without spin–orbit coupling, which would split Te 5p.", "The remaining notes are on the crystal's structure and ground state.", "The gap of a halide in r²SCAN is typically 25 to 35% too narrow, by our tests.", "With spin–orbit coupling a gap in r²SCAN is usually too narrow, so it needn't be nearer the real one than the gap without."], "values": {"filled_shells": {"Zn 3d": {"electrons_per_atom": 9.9, "centre_eV": -4.24, "lower_mark_eV": -5.8, "upper_mark_eV": -2.4}, "Te 5s": {"electrons_per_atom": 1.8, "centre_eV": -8.14, "lower_mark_eV": -11.5, "upper_mark_eV": -0.3}, "Te 5p": {"electrons_per_atom": 1.3, "centre_eV": -6.38, "lower_mark_eV": -7.1, "upper_mark_eV": -3.9}, "F 2p": {"electrons_per_atom": 5.7, "centre_eV": -4.12, "lower_mark_eV": -6.6, "upper_mark_eV": -2.5}}, "shares_within_0.3_eV_of_the_valence_band_top_percent": {"F 2p": 64, "Te 5s": 27, "Zn 3d": 7, "the rest": 2}, "shares_within_0.3_eV_of_the_conduction_band_bottom_percent": {"Te 5p": 56, "F 2p": 16, "the rest": 27}, "shares_of_the_highest_filled_state_percent": {"F 2p": 63, "Te 5s": 26, "Zn 3d": 9, "the rest": 2}, "shares_of_the_lowest_empty_state_percent": {"Te 5p": 55, "F 2p": 14, "the rest": 30}}, "structure": {"cell": {"a": 5.262, "c": 14.37}, "sites": [["Zn", "3a", 0, 0, 0], ["Te", "3b", 0, 0, 0.5], ["F", "18f", 0.0064, 0.3725, 0.749]], "relaxed_in": "r²SCAN", "starting_structure": "a calculated one, made by putting other elements into a structure from the Materials Project or the Crystallography Open Database and relaxing it with the learned potential PET-OMat"}, "ground_state": {"method": "r²SCAN", "program": "our DFT code", "energy_above_hull_meV_per_atom": 103, "magnetic_order": "none"}, "run_times": {"this_property": ["Our DFT code, r²SCAN single point with density of states (8 atoms, 6×6×6 k-mesh, 13×13×13 k-mesh for the density of states): 12 s on 16 vCPUs (AMD EPYC)."]}}